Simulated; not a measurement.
{"formula": "Ag6InGa", "space_group": "P4/mmm", "property": "optical response and colour of a metal", "method": {"name": "r²SCAN", "program": "dft", "known_error": "In our tests on 21 metals, its reflectance near 633 nm missed the measured one by 4 percentage points in the median, but by 19 to 28 in copper, TiN and AuAl₂, and in an earlier test by 38 in VN."}, "notes": ["The spectrum is that of independent particles, without local fields or spin–orbit coupling. The free electrons' damping isn't calculated, but taken as 0.1 eV. The transitions between bands are smeared by 0.1 eV, and their lifetimes, which would smooth peaks and dips, are left out.", "A reflectance is a flat surface's at normal incidence, and the colour is that of its mirror reflection in daylight. They and ε are means over polarisations. The film is free-standing and has that mean ε, and the sunlight is AM1.5G. The sphere is far smaller than the wavelength, and a value for a range is a mean over photon energy.", "r²SCAN puts the filled d bands of Ag too high, so any transitions from them begin too low, in a true metal by some tenths of an eV.", "The lowest plasmon is taken as the first energy at which ε₁ rises through zero with an ε₂ under 2, or under 5 if that zero is sharp."], "values": {"unscreened_plasma_energy_of_free_electrons_eV": 8.17, "least_unscreened_plasma_energy_over_polarisations_eV": 8.1, "polarisation_of_plasmon_and_onset": "none, as they are those of the mean ε", "lowest_plasmon_eV": null, "interband_onset_eV": null, "reflectance_percent": {"450 nm": 68, "550 nm": 88, "633 nm": 88, "650 nm": 88}, "permittivity_at_633_nm": {"ε1": -22, "ε2": 6.9}, "interband_ε2": {"0.5 eV": 36, "0.75 eV": 26, "1 eV": 28, "1.25 eV": 24, "1.5 eV": 14, "2 eV": 5.6, "3 eV": 5.4, "5 eV": 3.8}, "plasmonic_quality_−ε1/ε2_at_633_nm": 3.2, "colour_CIELAB": {"L*": 95, "a*": -5, "b*": 14, "C*": 15}, "sunlight_absorbed_by_an_opaque_piece_percent": 15, "daylight_through_a_10_nm_film_percent": 41, "width_of_hyperbolic_range_eV": 0.0, "absorption_of_a_small_sphere_in_water_um2_per_um3": {"400 to 700 nm": 25, "700 to 1350 nm": 1.5}, "mean_interband_ε2_from_800_to_2500_nm": 25}, "structure": {"cell": {"a": 4.211, "c": 7.962}, "sites": [["Ag", "1a", 0, 0, 0], ["Ag", "1b", 0, 0, 0.5], ["Ag", "4i", 0, 0.5, 0.2587], ["In", "1c", 0.5, 0.5, 0], ["Ga", "1d", 0.5, 0.5, 0.5]], "relaxed_in": "r²SCAN", "starting_structure": "a calculated one from the Alexandria database"}, "ground_state": {"method": "r²SCAN", "program": "dft", "energy_above_hull_meV_per_atom": 29, "magnetic_order": "none"}, "notes_on_the_results": {"notes": ["The free electrons' plasma energy is 8.17 eV (8.2 across c and 8.1 along c). The mean ε₁ first rises through zero at 8.14 eV, but with an ε₂ of 2.2 that is too damped to count as a plasmon. With such a loss a zero counts only if its width is under a fifth of its energy, and this one's width is more than that energy. The mean ε has no plasmon up to 22 eV.", "Up to 8 eV, the mean ε₂ of the transitions between bands has a local peak of 6.1 at 3.2 eV. It is already over 1 at 0.3 eV, the lowest energy that is looked at, so no onset is given.", "The absorption of a small sphere of it in water has no strong, clear peak between 0.5 and 5 eV, but rises to 110 μm² per μm³ by 5 eV. The sphere's plasmon needs ε₁ near −3.5 and a small ε₂."]}, "run_times": {"this_property": ["r²SCAN single point with independent-particle optics (8 atoms, 400 k-points, 100-point k-mesh for the optics, 115 bands, k·p interpolation between the k-points): 60 s on 4 vCPUs (AMD EPYC)."]}}